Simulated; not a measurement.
{"formula": "AuSbOS", "space_group": "P2_1", "property": "band gap", "method": {"name": "HSE06, without phonons or spin–orbit coupling, but for the values that name the coupling", "program": "dft", "known_error": "In our tests on 150 semiconductors to which it gave 1 to 4 eV, HSE06 missed the measured gap by 0.3 eV on average, and was up to about 1 eV too narrow in ionic ones."}, "notes": ["HSE06's band edges were sought on its k-mesh, at points where the ground state's bands lie at or near their edges, and where its own levels pointed to a narrower gap. So a place that symmetry doesn't fix is usually taken from those bands, and is only rough.", "The change that spin–orbit coupling makes to the gap is from HSE06 made self-consistent with it.", "In our tests on 16 gaps under 4 eV, HSE06 with the coupling was 0.2 eV narrower than measured on average, and it can be 1 eV narrower in an ionic crystal.", "Coordinates of k are in the reciprocal axes of the conventional cell."], "caution": "The crystal's structure or ground state is in some doubt; see the notes after the results.", "values": {"band_gap_eV": 2.79, "gap_type": "direct", "valence_top_at": "near k = (0.03, 0, 0.33)", "conduction_bottom_at": "near k = (0.03, 0, 0.33)", "least_direct_gap_eV": 2.79, "band_gap_with_spin_orbit_eV": 2.63, "gap_type_with_spin_orbit": "indirect, but nearly direct", "least_direct_gap_with_spin_orbit_eV": 2.65}, "structure": {"cell": {"a": 6.814, "b": 4.277, "c": 13.51, "beta": 102.5}, "sites": [["Au", "2a", 0.0589, 0, 0.1747], ["Au", "2a", 0.3298, 0.2059, -0.0047], ["Sb", "2a", 0.0282, 0.2358, 0.4083], ["Sb", "2a", 0.4317, 0.3714, 0.7138], ["O", "2a", 0.0142, 0.2018, 0.5553], ["O", "2a", 0.2629, 0.7151, 0.6438], ["S", "2a", 0.2046, 0.1693, 0.8225], ["S", "2a", 0.3538, 0.2556, 0.1675]], "relaxed_in": "r²SCAN", "starting_structure": "a calculated one from the Open Quantum Materials Database"}, "ground_state": {"method": "r²SCAN", "program": "dft", "energy_above_hull_meV_per_atom": 49, "band_gap_eV": 2.24, "band_gap_with_spin_orbit_eV": 2.08, "magnetic_order": "none"}, "notes_on_the_results": {"notes": ["The remaining notes are on the crystal's structure and ground state.", "The crystal's relaxation moved far from the starting structure."]}, "run_times": {"this_property": ["HSE06 single point with band energies, 2 runs (16 atoms): 24 s (8 k-points, bands at 4 k-points) and 45 s (32 k-points, bands at 6 k-points) on 16 vCPUs (AMD EPYC).", "HSE06+SOC single point with band energies (16 atoms, 8 k-points, bands at 4 k-points): 1.9 min on 32 vCPUs (AMD EPYC).", "Together these used 79 vCPU-minutes."]}}